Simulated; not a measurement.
{"formula": "SrRh4Sn2", "space_group": "P4_2/mnm", "property": "optical response and colour of a metal", "method": {"name": "r²SCAN", "program": "dft", "known_error": "In our tests on 21 metals, its reflectance near 633 nm missed the measured one by 4 percentage points in the median, but by 19 to 28 in copper, TiN and AuAl₂, and in an earlier test by 38 in VN."}, "notes": ["The spectrum is that of independent particles, without local fields or spin–orbit coupling. The free electrons' damping isn't calculated, but taken as 0.1 eV. The transitions between bands are smeared by 0.1 eV, and their lifetimes, which would smooth peaks and dips, are left out.", "A reflectance is a flat surface's at normal incidence, and the colour is that of its mirror reflection in daylight. They and ε are means over polarisations. The film is free-standing and has that mean ε, and the sunlight is AM1.5G. The sphere is far smaller than the wavelength, and a value for a range is a mean over photon energy.", "The lowest plasmon is taken as the first energy at which ε₁ rises through zero with an ε₂ under 2, or under 5 if that zero is sharp. The strongest peak of energy loss can lie far higher. Over 8 eV ε₁ often grazes zero, so the plasmon can be many eV wide, and another zero could have counted. Its energy hasn't been tested against measurement."], "values": {"unscreened_plasma_energy_of_free_electrons_eV": 3.33, "least_unscreened_plasma_energy_over_polarisations_eV": 2.95, "polarisation_of_plasmon_and_onset": "along c", "lowest_plasmon_eV": 13.02, "interband_onset_eV": null, "reflectance_percent": {"450 nm": 59, "550 nm": 58, "633 nm": 58, "650 nm": 59}, "permittivity_at_633_nm": {"ε1": -1.1, "ε2": 23}, "interband_ε2": {"0.5 eV": 41, "0.75 eV": 39, "1 eV": 36, "1.25 eV": 33, "1.5 eV": 35, "2 eV": 23, "3 eV": 14, "5 eV": 5.1}, "plasmonic_quality_−ε1/ε2_at_633_nm": 0.05, "colour_CIELAB": {"L*": 81, "a*": 0, "b*": -1, "C*": 1}, "sunlight_absorbed_by_an_opaque_piece_percent": 40, "daylight_through_a_10_nm_film_percent": 19, "width_of_hyperbolic_range_eV": 0.0, "absorption_of_a_small_sphere_in_water_um2_per_um3": {"400 to 700 nm": 14, "700 to 1350 nm": 4.0}, "mean_interband_ε2_from_800_to_2500_nm": 36}, "structure": {"cell": {"a": 8.138, "c": 4.043}, "sites": [["Sr", "2a", 0, 0, 0], ["Rh", "8i", 0.1436, 0.576, 0], ["Sn", "4f", 0.2735, 0.2735, 0]], "relaxed_in": "r²SCAN", "starting_structure": "a calculated one from the Alexandria database"}, "ground_state": {"method": "r²SCAN", "program": "dft", "energy_above_hull_meV_per_atom": 53, "magnetic_order": "none"}, "notes_on_the_results": {"notes": ["The free electrons' plasma energy is 3.33 eV (2.9 across c and 4.0 along c). The plasmon is given for light polarised along c, where the crystal conducts best. That polarisation's ε₁ first rises through zero at 5.84 eV, but with an ε₂ of 4.2 that is too damped to count as a plasmon. With such a loss a zero counts only if its width is under a fifth of its energy, and this one's width is 5.26 eV. The lowest zero that is sharp, or has little loss, is the plasmon at 13.02 eV.", "For light polarised along c, the ε₂ of the transitions between bands is already over 1 at 0.3 eV, the lowest energy that is looked at, so no onset is given. A clear window, in which it stays under 1 just above the plasmon, is looked for only where the plasmon lies under 5 eV.", "At 633 nm, by axis, ε is 1.9 + 26i across c and −7.3 + 18i along c. Depending on the polarisation, it reflects 57% across c and 61% along c, a contrast of 5 points by the unrounded values.", "The absorption of a small sphere of it in water has no strong, clear peak between 0.5 and 5 eV, but rises to 76 μm² per μm³ by 5 eV. The sphere's plasmon needs ε₁ near −3.5 and a small ε₂.", "From 0.49 eV to 2.20 eV, ε₁ is negative for one polarisation and positive for another, and that is the widest of several such stretches. But to count as hyperbolic it has to be larger in size than ε₂ in both, and no such range is 0.05 eV wide. Within that stretch it comes nearest at 0.76 eV, where ε is 23 + 35i across c and −26 + 56i along c."]}, "run_times": {"this_property": ["r²SCAN single point with independent-particle optics (14 atoms, 216 k-points, 236 bands, k·p interpolation between the k-points): 2.0 min on 4 vCPUs (AMD EPYC)."]}}